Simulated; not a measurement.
{"formula": "Ti2Rh9Zn", "space_group": "P4/mmm", "property": "relaxed structure and formation energy", "method": {"name": "r²SCAN", "program": "dft", "known_error": "On alloys and other crystals with few anions or none in our tests, it missed measured formation enthalpies by 0.05 eV per atom and volumes by 1.5% on average. Its competing phases and elements may have used any of our builds. Put on one zero, their energies agreed within 0.13 meV per atom in nine of ten, but about one magnetic run in fifty ended in another state."}, "notes": ["A learned potential took the relaxation's first steps, and DFT finished it. No distortion of lower symmetry was looked for, except any that an order of spins or orbitals brings, so the crystal may be unstable against one.", "The hull is built from a list of measured and predicted phases of these elements, in the same method. Most of those were relaxed by a learned potential and then loosely by DFT, which in a few left the potential's cell as it was.", "In our tests the cohesive energies of 22 transition metals missed by 0.4 eV per atom on average, and a compound carries its elements' errors in proportion.", "The states at the Fermi level are averaged over about 0.1 eV.", "A label such as Rh1 counts that element's sites, in the structure's order.", "The formation energy is relative to ω-Ti (lower in r²SCAN than its usual form), fcc Rh and hcp Zn.", "Our list of phases has no other structure of this formula, so none was compared."], "values": {"formation_energy_eV_per_atom": -0.503, "energy_above_hull_meV_per_atom": 29, "cohesive_energy_eV_per_atom": 5.49, "band_gap_eV": 0.0, "states_at_fermi_level_per_eV_per_atom": 0.96, "unenhanced_sommerfeld_coefficient_mJ_per_K2_per_mol_of_atoms": 2.26, "density_g_per_cm3": 10.85, "volume_Å3_per_atom": 13.86, "magnetic_order": "none", "dimensions_of_bonding": 3, "is_polar": false, "nearest_neighbours_Å": {"Ti–Rh": 2.66, "Rh–Rh": 2.69, "Rh–Zn": 2.69}, "neighbours": {"Ti": "12 Rh (4 at 2.66, 4 at 2.69 and 4 at 2.73 Å) [cuboctahedron]", "Rh1": "4 Zn at 2.69 Å and 8 Rh at 2.71 Å [cuboctahedron]", "Rh2": "8 Rh at 2.69 Å and 4 Ti at 2.73 Å [cuboctahedron]", "Rh3": "8 Rh (4 at 2.69 and 4 at 2.70 Å) and 4 Ti at 2.69 Å [cuboctahedron]", "Rh4": "2 Ti at 2.66 Å, 8 Rh (4 at 2.69, 2 at 2.70 and 2 at 2.71 Å) and 2 Zn at 2.71 Å [cuboctahedron]", "Zn": "12 Rh (4 at 2.69 and 8 at 2.71 Å) [cuboctahedron]"}, "shortest_distances_of_other_pairs_Å": {"Ti–Zn": 3.78, "Ti–Ti": 3.81, "Zn–Zn": 3.81}, "lowest_mixture_of_other_formulas": [{"formula": "TiRh7", "space_group": "Fm-3m", "share_of_atoms": 0.444, "formation_energy_eV_per_atom": -0.354, "structure_is_from": "Alexandria"}, {"formula": "TiRh3", "space_group": "Pm-3m", "share_of_atoms": 0.333, "formation_energy_eV_per_atom": -0.671, "structure_is_from": "the Materials Project"}, {"formula": "TiRh4Zn3", "space_group": "P4/mmm", "share_of_atoms": 0.222, "formation_energy_eV_per_atom": -0.679, "structure_is_from": "OQMD"}], "energy_above_that_mixture_meV_per_atom": 29}, "structure": {"cell": {"a": 3.807, "c": 11.478}, "sites": [["Ti", "2g", 0, 0, 0.3293], ["Rh", "1c", 0.5, 0.5, 0], ["Rh", "2e", 0, 0.5, 0.5], ["Rh", "2h", 0.5, 0.5, 0.3348], ["Rh", "4i", 0, 0.5, 0.1678], ["Zn", "1a", 0, 0, 0]], "relaxed_in": "r²SCAN", "before_relaxation": {"source": "a calculated one from the Alexandria database", "space_group": "P4/mmm", "cell": {"a": 3.842, "c": 11.594}, "sites": [["Ti", "2g", 0, 0, 0.3301], ["Rh", "1c", 0.5, 0.5, 0], ["Rh", "2e", 0, 0.5, 0.5], ["Rh", "2h", 0.5, 0.5, 0.335], ["Rh", "4i", 0, 0.5, 0.1685], ["Zn", "1a", 0, 0, 0]]}}, "notes_on_the_results": {"notes": ["No lower state came from starting with parallel or opposed spins."]}, "run_times": {"relaxation_and_ground_state": ["The learned potential PET-MAD, first guess at the structure, which DFT may not use (12 atoms): 9 s on 4 vCPUs (AMD EPYC).", "r²SCAN single point, 20 runs (12 atoms): from 7 s (50 k-points, spin-polarised) to 40 s (243 k-points, spin-polarised, light settings) on 4 vCPUs, summing to 4.8 min.", "r²SCAN single point, 2 runs (24 atoms, spin-polarised, light settings): 17 s (100 k-points) and 29 s (98 k-points) on 16 vCPUs.", "r²SCAN relaxation (12 atoms, 256 k-points, 6 steps): 13 s on 16 vCPUs (Intel Xeon).", "r²SCAN single point with band energies (12 atoms, 256 k-points, bands at 126 k-points): 7 s on 16 vCPUs (Intel Xeon).", "Together these used 37 vCPU-minutes."]}}